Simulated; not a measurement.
{"formula": "Sc2Ru5GeSi2", "space_group": "P4/mbm", "property": "magnetic ground state among collinear orders", "method": {"name": "r²SCAN", "program": "dft", "known_error": "On metals with no moment on V to Ni or in an f shell in our tests, it told rightly whether a magnet has a net moment or is an antiferromagnet in 4 of 7, gave moments to 7 of 18 that have no magnetic order, and made weak magnets' moments several times too large. Its competing phases and elements may have used any of our builds. Put on one zero, their energies agreed within 0.13 meV per atom in nine of ten, but about one magnetic run in fifty ended in another state."}, "values": {"magnetic_order": "none", "kind_of_order_is_decided_in_this_method": true, "net_moment_μB_per_formula_unit": 0.0}, "structure": {"cell": {"a": 9.708, "c": 3.129}, "sites": [["Sc", "4g", 0.1717, 0.6717, 0], ["Ru", "2c", 0, 0.5, 0.5], ["Ru", "8j", 0.0689, 0.2025, 0.5], ["Ge", "2a", 0, 0, 0], ["Si", "4g", 0.3708, 0.8708, 0]], "relaxed_in": "r²SCAN", "starting_structure": "a calculated one from the Alexandria database"}, "ground_state": {"method": "r²SCAN", "program": "dft", "energy_above_hull_meV_per_atom": 13}, "notes_on_the_results": {"notes": ["No lower state came from starting with parallel spins."]}}